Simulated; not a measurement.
{"formula": "Cu2In2Se3S", "space_group": "C2", "property": "point defect", "of": {"defect": "Cu on In's site"}, "method": {"name": "r²SCAN supercell at one k-point, searched from several starting structures in PBEsol, corrected for its size, and set against HSE06's band edges", "program": "VASP 6.6.1, with our DFT code for the band edges and the permittivity, and pydefect 0.10.1 for the correction", "known_error": "This sort of defect wasn't checked systematically, but donors' levels deeper than 0.1 eV were 0.4 eV from measured ones on average, and anion vacancies' 0.6 eV; formation energies were 0.5 eV off for Schottky and Frenkel pairs, nearly all in halides, and a like calculation of neutral oxygen vacancies was 0.8 eV off."}, "notes": ["Charges from +2 to −4 were calculated, in a supercell of 48 atoms whose images lie 10.7 Å apart. There, at one mean-value k-point, away from Γ, VASP relaxed 23 defect structures with PBEsol, and then, with r²SCAN, the best at each charge that the defect held. A relaxation stops, often at its first step in the second functional, once it is predicted to gain under 4 meV more in the first or 8 meV in the second, and that gain is counted. One that runs out of steps may have up to 50 meV left. The size correction (after Kumagai and Oba) uses a static permittivity of 12.3 to 13.2 by axis, from our DFT code's perturbation theory with r²SCAN. That functional gives this crystal a direct gap of only 0.15 eV, so the permittivity is a rough one, from a coarse k-mesh that avoids the points of high symmetry.", "Where Cu has a partly filled d or f shell, its levels are less sure, since r²SCAN misplaces such a shell.", "Each charge's spin was chosen at a k-point that splits degenerate levels, and in PBEsol unless another came close there, so a higher one may be the true one. Only the nearest neighbours are listed, so longer bonds may be left out.", "The remaining notes are on the crystal's structure and ground state.", "r²SCAN puts Cu's and Ag's filled d levels too high, so such a compound's gap is typically 0.6 to 1.1 eV too narrow, and can close."], "caution": "Some of these results are doubtful; see the notes after them.", "structure": {"cell": {"a": 12.878, "b": 5.727, "c": 5.736, "beta": 116.42}, "sites": [["Cu", "4c", 0.118, 0, 0.8516], ["In", "4c", 0.1237, 0.4808, 0.3776], ["Se", "2a", 0, 0.7674, 0], ["Se", "4c", 0.2502, 0.2362, 0.2175], ["S", "2b", 0, 0.215, 0.5]], "relaxed_in": "r²SCAN", "starting_structure": "a calculated one, made by putting other elements into a structure from the Materials Project or the Crystallography Open Database and relaxing it with the learned potential PET-OMat"}, "values": {"host_band_gap_eV": 0.88, "stable_charges": [0, -2], "further_charges_may_be_stable": true, "transition_levels": [{"charges": "0/-2", "above_valence_band_eV": null, "below_conduction_band_eV": null}], "formation_energy_with_fermi_level_at_valence_band_top_eV": {"0": null, "-1": 1.43, "-2": 1.93}, "formation_energy_with_fermi_level_in_mid_gap_eV": null, "growth_for_these_energies": {"favours_the_defect": "most", "chemical_potentials_from_elements_at_0_K_eV": {"Cu": 0.0, "In": -1.27}, "in_equilibrium_with": ["solid CuInS₂ from the Materials Project", "solid Cu₂InS₃ from Alexandria"]}, "opposite_growth": {"chemical_potentials_from_elements_at_0_K_eV": {"Cu": 0.0, "In": -0.49}, "in_equilibrium_with": ["solid CuInSe₂ from the Materials Project", "solid InSe from the Materials Project"], "adds_to_formation_energy_eV": 0.78}, "unpaired_electrons": {"0": 2, "-2": 0}}, "ground_state": {"method": "r²SCAN", "program": "our DFT code", "energy_above_hull_meV_per_atom": 2, "magnetic_order": "none"}, "notes_on_the_results": {"notes": ["Aligned by the mean electrostatic potential, HSE06's valence-band top lies 0.60 eV below r²SCAN's, and its conduction-band bottom 0.13 eV above r²SCAN's, whose gap is 0.15 eV with the supercell's settings. Unless it is said below, a deep level stays put while those edges move, so its depth changes by that edge's shift.", "At a charge of 0 the hole has a wide orbital made of the band's own states, so that hole's energy is counted from the valence-band top, and moves with it from r²SCAN to HSE06. It isn't clear whether one of its orbitals shifts with a band edge from r²SCAN to HSE06, which leaves its acceptor level (between 0.12 and 0.61 eV above the valence-band top) unsettled.", "At a charge of −2, it has 1 S at 2.28 Å and 3 Se at 2.44 Å, where In had 1 S at 2.52 Å and 3 Se at 2.61 Å. At a charge of 0, with two unpaired electrons, it has 1 S at 2.30 Å and 3 Se at 2.43 Å, where In had 1 S at 2.52 Å and 3 Se at 2.61 Å.", "These energies put the crystal 2 meV per atom above its competing phases of other formulas, which is within the functional's error, so it is taken as level with them, which narrows the chemical potentials' range or fixes them.", "The following capture's numbers are only for information, and aren't settled, since its level may in truth be shallow. At a charge of −2 the defect can capture a hole from the valence-band top, which frees 0.50 eV. The atoms then move, by 1.0 amu^½ Å in mass-weighted distance, and give 0.05 eV to phonons, so the emission peaks at 0.45 eV. Of that relaxation, 0.03 eV is the correction for the cell's size, mostly for the ions' polarisation beyond it. The motion and its forces are only those within the cell. They relax too little within the cell for the phonons' energy to be told from noise, but by a classical estimate the band is 0.12 eV wide at half its height at 300 K. As it came, that energy is 26 meV, for a Huang–Rhys factor of 2.0, which is only for information. The two states' parabolas cross 0.99 eV up, which is the classical barrier to capture without light. Any error in HSE06's gap passes into these energies. This capture is at the level (−1/−2), 0.50 eV above the valence-band top and 0.39 eV below the conduction-band bottom. That isn't among the levels above, since the state at a charge of −1 misses being stable by 0.11 eV where it comes nearest. In that state, with one unpaired electron, it has 1 S at 2.29 Å and 3 Se at 2.44 Å, where In had 1 S at 2.52 Å and 3 Se at 2.61 Å.", "These numbers aren't settled, and are only for information. With the Fermi level at the valence-band top, the formation energy came out at 1.49 eV at a charge of +1 and 0.71 eV at 0. Counted from the valence-band top, the runs put the level (0/−2) at 0.61 eV. In mid-gap the formation energy came out at 0.71 eV.", "With the Fermi level at the valence-band top, the formation energy is 2.00 eV at a charge of +2. By these runs that charge is never stable, and in a larger cell the defect may not keep it."]}, "run_times": {"this_property": ["Our DFT code, r²SCAN single point (8 atoms, 48 k-points): 13 s on 4 vCPUs (AMD EPYC).", "Our DFT code, HSE06 single point, 2 runs (8 atoms, 75 k-points): 71 s to 1.7 min each on 16 vCPUs (AMD EPYC).", "Our DFT code, HSE06 single point with band energies (8 atoms, 75 k-points, bands at 5 k-points): 98 s on 16 vCPUs (AMD EPYC).", "Our DFT code, r²SCAN single point with band energies (8 atoms, 5×5×5 k-mesh, bands at 4 k-points): 17 s on 4 vCPUs (AMD EPYC).", "Our DFT code, r²SCAN DFPT permittivity and Born charges with their ground state (8 atoms, 50 k-points): 2.9 min on 16 vCPUs (AMD EPYC).", "Our DFT code, r²SCAN DFPT Γ-point phonons with their ground state (8 atoms, 50 k-points): 15 min on 16 vCPUs (AMD EPYC).", "pydefect, finite-size charge corrections, 26 runs: 2 to 4 s each on 4 vCPUs, summing to 57 s.", "Its runs, timed or not, include those on the perfect crystal, and any on an element, but not those behind its hull of competing phases."]}}